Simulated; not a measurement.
{"molecule": "InH(OMe)2", "what": "The cross section and rate for the ionisation of hydridodimethoxoindium by electrons, with its polarisability, in the gas", "formula": "C2H7InO2", "ligands": {"OMe": "methoxo"}, "about": "Each species is calculated as one molecule in vacuum, in its lowest form found. Molecules are chosen to fill series, and some have never been made.", "series": ["The ions of MH(OMe)2, in the gas", "The ions of In(OMe)2X, in the gas", "The ions of InHX2, in the gas", "The ions of InH₃₋ₙ(OMe)ₙ, in the gas", "The ions of InH(OMe)ₙ, in the gas"], "method": {"structure": "The lowest form found of the neutral, a singlet, from starts that the learned potential OrbMol-v2 proposed. It was relaxed in ωB97X-D3(BJ), in PySCF.", "cross_section": "The binary-encounter-Bethe (BEB) model of Kim and Rudd (Phys. Rev. A 50, 3954), a formula with no fitted constant, on the binding and kinetic energies of Hartree–Fock orbitals from PySCF 2.15.1. Those are in def2-TZVP. The level with the largest share (95%) of the orbital that ωB97X-D3(BJ)'s ion lacks is moved to ωB97M-V's vertical ionisation energy, as is any that lies above that, and the others keep Hartree–Fock's energies, which are often too deep. The rates depend strongly on those levels, so they're rougher than the peak. It's the total over all the ions that a collision gives, but leaves out excitation followed by autoionisation. Orbitals of like energies are listed together. Atoms beyond Ne have that basis uncontracted, and SBKJC core potentials, after Huo and Kim (Chem. Phys. Lett. 319, 576). Ionisation from those cores is left out.", "on_G₀W₀'s_levels": "The same sum, on ωB97X-D3(BJ)'s orbitals in that basis, with their binding energies from PySCF's G₀W₀ (density-fitted, by analytic continuation), and with no level moved. Each estimates a band of the photoelectron spectrum, without spin–orbit coupling, though beyond about 20 eV a real band often breaks up into satellites. Levels that DFT puts deeper than 40 eV only keep DFT's energies, and are marked so. A level's make-up is Löwdin's, in the free atoms' orbitals.", "dipole_and_polarisability": "ωB97M-V without its VV10 term, in PySCF, with all electrons in x2c-TZVPPall and diffuse functions. The polarisability is the electronic part alone, from the dipole in small static fields."}, "checks_against_measurements": ["On 13 measured peak cross sections of main-group molecules (etchants, CO2 and halides of Si, Ga, Ge and Sn), BEB on Hartree–Fock's levels is off by a mean of 1.54 Å² (20.6%), and it misses the limits that were set beforehand (20% in values, 50% in their differences, and 85% of those with the right sign). Its mean signed error is -9.8%, and its largest is 3.71 Å². Its differences between related molecules are 38% off, and 10 of the 11 that are clearly not zero have the right sign. On those 13, BEB on G₀W₀'s levels is off by 22.7%, and misses the limits too. On 7 more (alcohols, oxides of nitrogen and C2H2), which are too few to judge, the two are off by 12.5% and 20.6%, or 16.1% and 19.5% with a rough value for SiMe4.", "The rates, and the cross sections away from the peak, aren't checked.", "On 240 measured photoelectron bands up to 20 eV, of 50 small closed-shell molecules with no metal (matched in order), G₀W₀ is off by a mean of 0.24 eV (1.6%) and at most 1.0 eV, which passes the limit of 3% that was set beforehand. On 58 measured first bands of closed shells, many with heavy atoms, G₀W₀ is off by a mean of 0.15 eV (1.3%) and at most 0.5 eV, which passes the limit of 3% that was set beforehand. Radicals' aren't checked.", "On 16 measured polarisabilities (of hydrides, halides, three metallocenes and OsO4), ωB97M-V is off by a mean of 0.31 Å³ (3.6%), which passes the limit of 6% that was set beforehand, as do its trends. It had no case like this one, so this counts as unchecked."], "vertical_ionisation_energy_eV": {"ωB97M-V": 9.63, "PBE0-D3(BJ)": 9.16, "r²SCAN-D4": 8.85, "B2GP-PLYP-D3(BJ)": 9.74, "CCSD(T)": 9.76}, "Hartree–Fock_orbitals_[binding_eV,kinetic_eV,electrons]": [[11.2, 55.2, 4, "moved to the ionisation energy"], [11.5, 50.7, 2], [11.8, 45.2, 2], [13.4, 30.0, 2], [15.2, 51.7, 2], [15.5, 42.8, 2], [16.2, 33.3, 4], [16.5, 34.3, 2], [17.3, 37.7, 2], [24.0, 46.2, 4], [28.3, 119.3, 10], [35.3, 70.0, 4], [97.7, 89.6, 6], [145.0, 59.7, 2], [306.3, 436.0, 4], [558.3, 794.5, 4]], "BEB_cross_section_Å²": {"10 eV": 0.0729, "12 eV": 0.538, "15 eV": 1.66, "20 eV": 4.21, "30 eV": 8.16, "50 eV": 12.0, "70 eV": 13.1, "100 eV": 13.1, "200 eV": 11.0, "500 eV": 6.79, "1000 eV": 4.21}, "its_peak": {"eV": 84, "Å²": 13.3}, "BEB_rate_coefficient_for_Maxwellian_electrons_m³_per_s": {"kT = 2 eV": {"value": 3e-16, "with_the_methods'_highest_and_lowest_ionisation_energies": [2.8e-16, 4.3e-16]}, "kT = 3 eV": {"value": 2.4e-15, "with_the_methods'_highest_and_lowest_ionisation_energies": [2.3e-15, 3e-15]}, "kT = 5 eV": {"value": 1.5e-14, "with_the_methods'_highest_and_lowest_ionisation_energies": [1.5e-14, 1.8e-14]}, "kT = 10 eV": {"value": 8.3e-14, "with_the_methods'_highest_and_lowest_ionisation_energies": [8.2e-14, 9e-14]}}, "on_G₀W₀'s_levels": {"G₀W₀_levels_[binding_eV,kinetic_eV,electrons,make-up]": [[9.9, 58.2, 2, "78% O 2p"], [10.1, 59.1, 2, "72% O 2p"], [10.3, 52.1, 2, "68% O 2p"], [10.7, 50.0, 2, "60% O 2p, 25% H 1s"], [12.8, 33.7, 2, "40% H 1s"], [14.1, 51.1, 2, "46% O 2p, 31% C 2p"], [14.5, 41.1, 2, "37% O 2p, 30% C 2p"], [15.1, 31.9, 4, "51% C 2p, 26% H 1s"], [15.3, 33.5, 2, "47% C 2p, 24% H 1s"], [16.0, 37.8, 2, "37% O 2p, 25% C 2p"], [21.5, 49.7, 4, "34% C 2s, 32% H 1s"], [25.0, 116.9, 10, "94% In 4d"], [29.9, 70.3, 4, "64% O 2s"], [85.5, 89.8, 6, "100% In 4p", "DFT's"], [128.6, 60.4, 2, "99% In 4s", "DFT's"], [280.3, 435.6, 4, "99% C 1s", "DFT's"], [522.1, 793.9, 4, "100% O 1s", "DFT's"]], "BEB_cross_section_Å²": {"10 eV": 0.0124, "12 eV": 0.636, "15 eV": 1.91, "20 eV": 4.9, "30 eV": 9.28, "50 eV": 13.4, "70 eV": 14.5, "100 eV": 14.5, "200 eV": 12.1, "500 eV": 7.42, "1000 eV": 4.59}, "its_peak": {"eV": 82, "Å²": 14.6}, "BEB_rate_coefficient_for_Maxwellian_electrons_m³_per_s": {"kT = 2 eV": 3.3e-16, "kT = 3 eV": 2.7e-15, "kT = 5 eV": 1.8e-14, "kT = 10 eV": 9.5e-14}, "agreement": "Its first level, at 9.86 eV, is 2% above ωB97M-V's vertical ionisation energy. Its peak is 11% above that on Hartree–Fock's levels, and its rate at kT = 3 eV is 15% above theirs."}, "in_ωB97M-V": {"dipole_moment_D": 1.9, "mean_polarisability_Å³": 10.4}, "atoms_in_ωB97X-D3(BJ)_Å": "In 0.000 0.000 0.000; H -0.515 -0.285 1.582; C -0.548 0.229 -2.893; O -1.113 -0.023 -1.618; H 0.529 0.427 -2.855; H -0.714 -0.636 -3.547; H -1.040 1.097 -3.349; C 2.928 0.478 0.360; O 1.850 0.437 -0.546; H 2.615 0.463 1.415; H 3.507 1.396 0.203; H 3.599 -0.375 0.201", "run_times": ["ωB97X-D3(BJ) relaxations of a neutral species, with its vibrations, and its single points in four functionals and with spin–orbit coupling, and its ions at that structure, its Hartree–Fock orbitals and its dipole in small fields, in PySCF (12 atoms): 657 s on 8 vCPUs (AMD EPYC).", "ωB97X-D3(BJ) single points of a neutral and its cation, with the neutral's Hartree–Fock orbitals and G0W0 levels, in PySCF (12 atoms): 59 s on 4 vCPUs (Intel Xeon)."]}